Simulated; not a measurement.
{"formula": "MgV6O15", "space_group": "Cm", "property": "band gap", "method": {"name": "HSE06, without phonons or spin–orbit coupling", "program": "dft", "known_error": "In our tests HSE06 and r²SCAN disagreed on which magnets are half-metals, as on Co₂MnSi and Co₂FeSi, and we have no test of one spin's gap against measurement."}, "notes": ["HSE06 exaggerates a metal's splitting of the spins, and can make a half-metal of one that really has no such gap, or no moments.", "The calculation keeps the crystal's symmetry, so it could miss a gap that needs orbitals or charges to order, or atoms to pair.", "The remaining notes are on the crystal's structure and ground state.", "r²SCAN+U can choose the wrong magnetic order, or give one to a crystal that really has none.", "A U can give moments to a compound with one d electron that really has none, as it does the metal SrVO₃, and VO₂, whose ions really pair."], "caution": "The crystal's structure or ground state is in some doubt; see the notes after the results.", "structure": {"cell": {"a": 15.172, "b": 3.616, "c": 10.023, "beta": 102.16}, "sites": [["Mg", "2a", -0.0423, 0, 0.0245], ["V", "2a", 0.0896, 0, 0.5831], ["V", "2a", 0.153, 0, 0.2683], ["V", "2a", 0.299, 0, 0.5437], ["V", "2a", 0.5163, 0, 0.7807], ["V", "2a", 0.7412, 0, 0.0954], ["V", "2a", 0.7552, 0, 0.7721], ["O", "2a", 0.046, 0, 0.1991], ["O", "2a", 0.0473, 0, 0.7675], ["O", "2a", 0.1654, 0, 0.4636], ["O", "2a", 0.2121, 0, 0.1143], ["O", "2a", 0.2311, 0, 0.7308], ["O", "2a", 0.3244, 0, 0.399], ["O", "2a", 0.4179, 0, 0.6741], ["O", "2a", 0.4989, 0, 0.9444], ["O", "2a", 0.6047, 0, 0.6476], ["O", "2a", 0.6911, 0, 0.2584], ["O", "2a", 0.6974, 0, 0.9199], ["O", "2a", 0.7873, 0, 0.5907], ["O", "2a", 0.8503, 0, 0.1187], ["O", "2a", 0.8571, 0, 0.8595], ["O", "2a", 0.9956, 0, 0.4822]], "relaxed_in": "r²SCAN+U (U = 1 eV on V)", "starting_structure": "a calculated one from the Materials Project"}, "values": {"band_gap_eV": 0.0, "gap_of_one_spin_eV": 3.61, "sizes_of_the_largest_moments_within_atomic_spheres_μB": {"V": 0.66}}, "ground_state": {"method": "r²SCAN+U", "program": "dft", "energy_above_hull_meV_per_atom": 43, "band_gap_eV": 0.0, "magnetic_order": "ferromagnetic", "kind_of_order_is_decided_in_this_method": false}, "notes_on_the_results": {"notes": ["It is a half-metal in HSE06: the minority spin has a gap of 3.61 eV, with the Fermi level about 2.8 eV above the gap's lower edge.", "In r²SCAN+U it is a half-metal too.", "The remaining notes are on the crystal's structure and ground state.", "The crystal's relaxation moved far from the starting structure.", "The magnetic order is undecided, since the lowest states are too close to rank with confidence.", "The ground state's Fermi level lies about 0.9 eV above a gap of about 1.2 eV, with 2 electrons between them for every 22 atoms.", "The crystal comes out as a metal with its U, which suits insulators: a U favours moments, and an order of charges or orbitals that would open a gap can be missed."]}, "run_times": {"this_property": ["HSE06 single point with band energies, 2 runs (22 atoms, 60 k-points, bands at 3 k-points, spin-polarised): 8.4 to 11 min each on 16 vCPUs (AMD EPYC).", "PBEsol+U single point, 2 runs (22 atoms, 10 k-points, spin-polarised): 7 s each on 4 vCPUs (AMD EPYC).", "PBEsol+U search for the lowest filling of the orbitals (22 atoms, 10 k-points, spin-polarised, light settings): 41 s on 4 vCPUs (AMD EPYC).", "Together these used 5.2 vCPU-hours."]}}